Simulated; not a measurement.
{"material": "amorphous SiO₂/largely crystalline HfO₂ with an oxide layer of Pr, at 3.6×10¹⁴ cations/cm²", "family": "thinner and thicker dipole layers between amorphous silica and largely crystalline hafnia", "design": {"dopant": "Pr", "codopant": null, "share": 50, "cations": 4}, "added_cations_1e14_per_cm2": {"Pr": 3.63}, "method": "Learned potentials made this structure. NEP89 quenched the two films, and PET-MAD relaxed them, and then, with every mass set to 25 u, melted the middle of the stack at 5000 K, held it at 3200 K for 4.5 ps, cooled it to 1400 K in 9 ps and then to 100 K, and relaxed it. r²SCAN in our DFT code at 500 eV (PAW, Γ point, dipole correction) then relaxed it for up to 12 steps, towards 0.12 eV/Å. Atoms tagged 0 stayed where the potentials put them, and those tagged 2 moved as one body. The undoped stacks' and crystalline oxides' values were calculated beforehand in our DFT code, with the same PAW files. A threshold shift is the vacuum step of a blank, which is the same stack with a layer of HfO₂, less this stack's. The learned potential is poor for open 4f shells, so it melted La in place of Pr, and only the DFT relaxation tells the two apart. There Pr is trivalent, with its 4f electrons held in the core, so their levels are left out of the gap. The blank's layer has as many cations as this one. What HSE06 adds to the blank is taken from a blank with eight. No cell was tested for whether bonds still join the silica to the hafnia.", "check_against_measurements": "At this dose the method failed its check. With La, Al and Y, mean shifts from the blank were 0.165 V off, where predicting no shift gives 0.166, though the three came out in the measured order. From the stack with no layer, which wasn't the check's zero, they were 0.05 V off. The measured values were interpolated or scaled from other doses, and the other elements and quantities are unchecked at this one. No measured shift was compared for Pr.", "limits": "There is no silicon channel, gate metal or fixed charge, and the layer was put at the interface by hand. The potentials have no explicit long-range electrostatics. PET-MAD's energies favour large dipoles more than r²SCAN's do, so it probably exaggerates differences between layers. The slab's free faces can set its gap. The melt's height is fixed by an assumed volume for each oxide, which the added thickness mostly repeats.", "note": "This is one small glass. Its step scatters from glass to glass by 0.6 to 1.2 V, depending on the layer, so only the mean of many is a prediction. A state's shares are as our DFT code divides it among the atoms, and another division would give other shares.", "caution": "Some of these results are doubtful; see the notes after them.", "zero_of_the_shifts": "The blank only adds HfO₂ to HfO₂, which should shift nothing, yet its vacuum step lies 0.21 ± 0.05 V from that of the stack with no layer, for an unknown cause. So the zero of these shifts is unsure by about that much, and those from the blank were mostly more negative than the measured ones.", "threshold_shift_of_all_cells_V": {"mean": -0.309, "standard_error": 0.072, "cells": 127, "mean_from_the_stack_with_no_layer": -0.095}, "r2SCAN": {"vacuum_step_hafnia_less_silica_eV": 0.333, "slab_gap_eV": 3.657, "highest_filled_state_shares": {"O": 0.96, "Si": 0.0, "Hf": 0.04, "Pr": 0.0}, "lowest_empty_state_shares": {"O": 0.67, "Si": 0.31, "Hf": 0.01, "Pr": 0.01}, "threshold_shift_V": -1.393, "largest_force_left_eV_per_angstrom": 0.074, "dopants": {"Pr": {"effective_coordination_number": 5.7, "oxygen_bond_angstrom": 2.416, "share_of_its_oxygens_on_Si": 0.32, "share_of_its_oxygens_on_Hf": 0.82}}, "Si_O_Si_bridges": 43, "oxygens_on_one_Si": 9, "O_O_bonds": 0}, "structure_from_the_learned_potentials": {"cell_angstrom": [10.5, 10.5, 28.0], "elements": "O O Si O O O O Si Si O O Si O O O Si O O Si Si Si O O Si O O O Si O O Si Si O O O O O Si Si O O O Si Si O O Si O O Si O O O O O O O O O Si O Si Si O O O O Si Si O O Si Hf O O O Hf Hf O O O Hf O Hf O Hf Hf O O Hf Hf O O O O Hf O O O O Hf Hf O Hf Hf O O O O O O O O O Hf Hf Hf Hf O O O O O Hf O O Hf O O O O Hf O O O Hf Hf O O O Hf O O O O O O Pr O O O Pr Pr Pr", "tags": "1000101110101100011011011111001100111011010100010001010111100101000010001122121211112122222221222112121221121122111212221221111111121222112212211111111111", "positions_angstrom": [[9.566, 2.701, 10.554], [0.514, 7.755, 8.097], [7.578, 5.099, 6.136], [5.448, 2.96, 7.49], [0.139, 0.388, 11.224], [6.96, 9.418, 5.918], [9.75, 8.418, 11.485], [8.244, 2.326, 11.478], [2.61, 0.577, 9.491], [1.35, 4.02, 5.551], [1.638, 8.993, 12.256], [0.034, 3.964, 6.536], [1.292, 1.496, 9.343], [4.175, 8.289, 11.344], [3.249, 5.728, 5.782], [6.077, 6.374, 8.389], [7.47, 6.648, 5.562], [9.924, 6.283, 9.894], [10.309, 1.367, 9.975], [3.808, 7.034, 6.546], [5.356, 2.827, 11.183], [6.918, 3.308, 11.284], [5.039, 7.69, 5.717], [0.112, 9.584, 12.207], [0.72, 6.332, 12.167], [7.866, 0.858, 10.8], [5.475, 1.364, 10.503], [7.707, 6.917, 13.374], [6.71, 7.757, 7.822], [0.316, 5.029, 7.727], [6.596, 0.314, 9.92], [3.203, 9.387, 12.054], [4.504, 6.445, 7.92], [2.979, 3.756, 7.623], [6.608, 0.569, 13.853], [3.031, 0.217, 11.048], [8.764, 2.252, 12.995], [4.164, 3.02, 8.447], [9.875, 6.799, 11.428], [2.797, 6.737, 13.862], [4.05, 3.232, 5.299], [2.011, 5.774, 9.432], [5.555, 2.891, 5.884], [2.052, 5.781, 12.844], [9.461, 0.794, 8.73], [3.743, 1.508, 8.855], [9.966, 0.881, 7.2], [6.338, 9.285, 10.381], [0.534, 10.145, 6.888], [2.902, 4.169, 6.031], [2.411, 9.718, 8.627], [6.001, 6.634, 10.016], [6.595, 4.036, 5.371], [8.648, 6.152, 12.236], [0.008, 2.388, 6.924], [10.102, 10.229, 13.581], [6.448, 7.526, 12.474], [1.915, 3.432, 10.929], [3.231, 5.555, 11.7], [0.559, 6.25, 8.738], [9.084, 4.483, 5.97], [5.759, 7.912, 11.054], [1.488, 8.949, 7.541], [4.382, 3.838, 9.906], [8.576, 0.774, 6.39], [6.12, 1.372, 5.708], [6.996, 5.216, 7.671], [7.029, 0.372, 6.644], [2.712, 4.689, 10.442], [2.605, 8.134, 6.655], [6.599, 0.377, 8.269], [6.583, 7.89, 6.198], [1.712, 9.33, 17.383], [2.833, 9.055, 19.078], [6.447, 5.589, 22.693], [1.528, 0.341, 20.887], [4.013, 3.958, 18.502], [2.639, 9.088, 21.169], [5.624, 2.73, 18.483], [9.305, 3.84, 20.689], [7.355, 5.705, 14.396], [2.168, 1.96, 16.546], [5.359, 9.032, 15.541], [9.837, 8.03, 15.795], [4.004, 2.091, 22.657], [8.479, 0.674, 14.444], [0.052, 0.338, 22.274], [4.058, 0.342, 20.693], [9.253, 2.091, 22.648], [2.642, 2.091, 21.178], [7.889, 5.588, 21.165], [9.252, 5.594, 22.644], [6.448, 9.084, 22.694], [2.933, 2.192, 18.826], [1.196, 2.089, 22.701], [5.303, 0.336, 22.278], [4.055, 3.838, 20.694], [3.01, 7.644, 16.981], [10.259, 6.169, 15.64], [6.774, 3.837, 20.886], [4.098, 7.245, 18.622], [5.302, 7.336, 22.272], [4.904, 6.414, 15.435], [5.303, 3.837, 22.279], [7.89, 2.088, 21.171], [7.784, 7.406, 16.686], [2.923, 5.594, 19.093], [1.525, 3.839, 20.888], [6.173, 0.758, 16.613], [5.898, 3.785, 15.937], [9.302, 7.338, 20.682], [6.775, 0.338, 20.884], [8.541, 8.076, 14.131], [5.441, 8.704, 18.294], [4.975, 0.433, 14.937], [0.05, 3.839, 22.277], [6.655, 5.712, 16.408], [2.639, 5.591, 21.171], [1.194, 5.592, 22.695], [9.306, 0.343, 20.686], [8.134, 4.482, 17.038], [4.053, 7.336, 20.687], [6.447, 2.085, 22.698], [3.654, 7.947, 15.152], [8.316, 1.772, 18.656], [0.79, 0.72, 17.63], [9.438, 0.131, 18.449], [1.263, 8.712, 15.496], [3.065, 3.77, 16.709], [8.678, 10.064, 16.262], [3.514, 1.913, 14.773], [0.05, 7.338, 22.269], [7.893, 9.428, 18.864], [1.522, 7.339, 20.877], [4.005, 9.087, 22.644], [7.889, 9.088, 21.163], [7.216, 2.689, 17.189], [5.365, 5.693, 18.079], [6.773, 7.338, 20.876], [1.196, 9.086, 22.694], [6.936, 9.133, 17.047], [9.254, 9.09, 22.639], [4.003, 5.592, 22.649], [3.247, 0.165, 16.611], [4.45, 2.971, 12.456], [3.75, 9.72, 13.557], [0.846, 2.351, 15.138], [9.636, 4.192, 14.958], [1.76, 4.387, 13.613], [8.498, 2.2, 15.663], [10.354, 8.742, 17.776], [4.698, 0.519, 18.57], [1.894, 2.164, 12.965], [4.208, 4.328, 14.594]]}, "structure_after_r2SCAN": {"cell_angstrom": [10.5, 10.5, 28.0], "elements": "O O Si O O O O Si Si O O Si O O O Si O O Si Si Si O O Si O O O Si O O Si Si O O O O O Si Si O O O Si Si O O Si O O Si O O O O O O O O O Si O Si Si O O O O Si Si O O Si Hf O O O Hf Hf O O O Hf O Hf O Hf Hf O O Hf Hf O O O O Hf O O O O Hf Hf O Hf Hf O O O O O O O O O Hf Hf Hf Hf O O O O O Hf O O Hf O O O O Hf O O O Hf Hf O O O Hf O O O O O O Pr O O O Pr Pr Pr", "tags": "1000101110101100011011011111001100111011010100010001010111100101000010001122121211112122222221222112121221121122111212221221111111121222112212211111111111", "positions_angstrom": [[9.569, 2.8, 10.387], [0.514, 7.755, 8.097], [7.578, 5.099, 6.136], [5.448, 2.96, 7.49], [0.191, 0.53, 11.145], [6.96, 9.418, 5.918], [9.638, 8.576, 11.266], [8.271, 2.425, 11.339], [2.579, 0.61, 9.447], [1.35, 4.02, 5.551], [1.521, 9.025, 12.11], [0.034, 3.964, 6.536], [1.289, 1.531, 9.159], [4.029, 8.304, 11.185], [3.249, 5.728, 5.782], [6.077, 6.374, 8.389], [7.47, 6.648, 5.562], [9.836, 6.321, 9.788], [10.35, 1.472, 9.878], [3.808, 7.034, 6.546], [5.417, 2.936, 11.14], [6.982, 3.418, 11.087], [5.039, 7.69, 5.717], [0.021, 9.672, 12.064], [0.513, 6.486, 12.074], [7.871, 0.918, 10.769], [5.482, 1.454, 10.484], [7.568, 7.01, 13.236], [6.71, 7.757, 7.822], [0.316, 5.029, 7.727], [6.578, 0.364, 9.926], [3.084, 9.414, 11.92], [4.504, 6.445, 7.92], [2.979, 3.756, 7.623], [6.448, 0.691, 13.69], [2.968, 0.279, 11.0], [8.826, 2.384, 12.847], [4.164, 3.02, 8.447], [9.706, 6.944, 11.272], [2.478, 6.676, 13.898], [4.05, 3.232, 5.299], [1.973, 5.748, 9.459], [5.555, 2.891, 5.884], [1.731, 5.796, 12.818], [9.461, 0.794, 8.73], [3.743, 1.508, 8.855], [9.966, 0.881, 7.2], [6.258, 9.347, 10.385], [0.534, 10.145, 6.888], [2.902, 4.169, 6.031], [2.411, 9.718, 8.627], [5.96, 6.672, 10.001], [6.595, 4.036, 5.371], [8.413, 6.342, 11.982], [0.008, 2.388, 6.924], [10.009, 10.381, 13.403], [6.22, 7.596, 12.463], [1.885, 3.32, 10.881], [3.011, 5.499, 11.781], [0.559, 6.25, 8.738], [9.084, 4.483, 5.97], [5.637, 7.963, 11.0], [1.488, 8.949, 7.541], [4.353, 3.876, 9.888], [8.576, 0.774, 6.39], [6.12, 1.372, 5.708], [6.996, 5.216, 7.671], [7.029, 0.372, 6.644], [2.637, 4.627, 10.473], [2.605, 8.134, 6.655], [6.599, 0.377, 8.269], [6.583, 7.89, 6.198], [1.501, 9.436, 17.132], [2.609, 9.16, 18.84], [6.2, 5.723, 22.465], [1.282, 0.475, 20.659], [3.798, 4.1, 18.288], [2.392, 9.222, 20.941], [5.385, 2.831, 18.299], [9.058, 3.973, 20.46], [7.338, 5.759, 14.235], [1.954, 2.067, 16.439], [5.202, 9.161, 15.374], [9.626, 8.098, 15.672], [3.758, 2.225, 22.429], [8.317, 0.763, 14.29], [-0.194, 0.471, 22.046], [3.812, 0.475, 20.465], [9.007, 2.224, 22.42], [2.395, 2.224, 20.95], [7.642, 5.722, 20.937], [9.005, 5.727, 22.416], [6.202, 9.218, 22.465], [2.675, 2.335, 18.575], [0.949, 2.223, 22.473], [5.057, 0.469, 22.05], [3.809, 3.972, 20.466], [2.883, 7.808, 16.705], [10.102, 6.273, 15.553], [6.528, 3.97, 20.658], [3.876, 7.393, 18.411], [5.056, 7.47, 22.043], [4.828, 6.48, 15.082], [5.056, 3.971, 22.051], [7.644, 2.222, 20.943], [7.543, 7.51, 16.485], [2.708, 5.736, 18.856], [1.279, 3.973, 20.66], [5.942, 0.876, 16.44], [5.688, 3.879, 15.723], [9.056, 7.471, 20.454], [6.528, 0.471, 20.656], [8.411, 8.194, 13.935], [5.233, 8.851, 18.12], [4.79, 0.545, 14.758], [-0.196, 3.972, 22.048], [6.468, 5.781, 16.202], [2.392, 5.724, 20.943], [0.948, 5.725, 22.467], [9.06, 0.476, 20.458], [7.918, 4.56, 16.872], [3.806, 7.47, 20.459], [6.201, 2.219, 22.469], [3.592, 7.974, 14.908], [8.104, 1.875, 18.437], [0.585, 0.813, 17.461], [9.253, 0.25, 18.308], [0.965, 8.866, 15.291], [2.874, 3.878, 16.481], [8.461, 10.161, 16.052], [3.206, 1.952, 14.518], [-0.196, 7.472, 22.04], [7.7, 9.542, 18.671], [1.275, 7.473, 20.648], [3.759, 9.22, 22.416], [7.642, 9.221, 20.935], [6.967, 2.772, 17.002], [5.127, 5.827, 17.817], [6.526, 7.472, 20.648], [0.95, 9.219, 22.465], [6.743, 9.248, 16.88], [9.008, 9.223, 22.411], [3.757, 5.725, 22.421], [3.051, 0.305, 16.429], [4.621, 3.169, 12.451], [3.639, 9.705, 13.412], [0.533, 2.423, 15.101], [9.418, 4.28, 14.866], [1.289, 4.396, 13.483], [8.221, 2.294, 15.459], [10.16, 8.855, 17.615], [4.445, 0.624, 18.352], [1.405, 2.111, 12.975], [3.938, 4.377, 14.392]]}, "notes_on_the_results": {"known_limit": "Where our DFT code holds a lanthanide's 4f shell in the core, it uses pslibrary's PAW files with an added f projector. That projector was set by agreement with VASP, so a repeat in VASP isn't wholly independent. "}, "run_times": ["melt and quench of 2 cells with the learned potential PET-MAD, 64 runs (154 atoms): 2,975 to 7,373 s each on 4 vCPUs (AMD EPYC, Intel Xeon).", "r²SCAN relaxation in our DFT code, 128 runs (154 atoms): 126 to 710 s each on 16 vCPUs (AMD EPYC, Intel Xeon).", "HSE06 single point in our DFT code, 4 runs (154 atoms): 412 to 942 s each on 16 vCPUs (AMD EPYC, Intel Xeon)."]}